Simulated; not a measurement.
{"formula": "Rb6Br2Cl3F", "space_group": "C2/m", "property": "effective masses", "method": {"name": "r²SCAN+rVV10 without spin–orbit coupling or phonons, as the bare bands' conductivity masses, averaged over each edge's carriers at 300 K", "program": "The DFT code and BoltzTraP2 26.3.1", "known_error": "We have no test on bands as narrow as its holes', whose masses depend strongly on the functional, and whose real carriers often hop as small polarons, while in our tests the electrons' masses of 12 semiconductors were 8% off HSE06's."}, "notes": ["A carrier's mass is the harmonic mean over directions.", "The distance to the next band is the least at one k-point, among the states within 0.1 eV of the edge.", "The remaining notes are on the crystal's structure and ground state.", "The gap of a halide in r²SCAN+rVV10 is typically 25 to 35% too narrow, by our tests."], "values": {"electron_mass_mₑ": 0.44, "electron_masses_by_direction_mₑ": {"at 12° from the normal to the ab plane": 0.43, "along b": 0.44, "at 12° from a": 0.45}, "electron_density_of_states_mass_mₑ": 0.43, "effective_density_of_conduction_states_at_300_K_per_cm3": 7.2e+18, "conduction_bottom_at": "Γ", "distance_to_the_next_conduction_band_eV": 1.25, "hole_mass_mₑ": 4.2, "hole_masses_by_direction_mₑ": {"along b": 2.0, "at 19° from c": 7.7, "at 19° from the normal to the bc plane": 13}, "hole_density_of_states_mass_mₑ": 4.8, "effective_density_of_valence_states_at_300_K_per_cm3": 2.7e+20, "valence_top_at": "Γ", "distance_to_the_next_valence_band_eV": 0.0}, "structure": {"cell": {"a": 20.017, "b": 4.598, "c": 9.263, "beta": 103.3}, "sites": [["Rb", "4i", 0.1532, 0, 0.5687], ["Rb", "4i", 0.1641, 0, 0.0943], ["Rb", "4i", 0.4953, 0, 0.7212], ["Br", "4i", 0.3358, 0, 0.1683], ["Cl", "2a", 0, 0, 0], ["Cl", "4i", 0.3291, 0, 0.6593], ["F", "2c", 0, 0, 0.5]], "relaxed_in": "r²SCAN+rVV10", "starting_structure": "a calculated one from the Alexandria database"}, "ground_state": {"method": "r²SCAN+rVV10", "program": "dft", "energy_above_hull_meV_per_atom": 48, "magnetic_order": "none"}, "run_times": {"this_property": ["r²SCAN+rVV10 single point with band energies, 5 runs (12 atoms, 25 k-points): from 8 s (bands at 46 k-points) to 23 s (bands at 320 k-points) on 16 vCPUs (Intel Xeon), summing to 79 s.", "BoltzTraP2, band interpolation and Boltzmann transport (12 atoms, 9 bands, 430 irreducible k-points): 4 s on 4 vCPUs (AMD EPYC).", "Together these used 21 vCPU-minutes."]}}